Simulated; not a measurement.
{"formula": "K2SCl6", "space_group": "Fm-3m", "property": "band gap", "method": {"name": "HSE06, without phonons or spin–orbit coupling, but for the values that name the coupling", "program": "dft", "known_error": "In our tests on 150 semiconductors to which it gave 1 to 4 eV, HSE06 missed the measured gap by 0.3 eV on average, and was up to about 1 eV too narrow in ionic ones."}, "structure": {"cell": {"a": 9.617}, "sites": [["K", "8c", 0.25, 0.25, 0.25], ["S", "4a", 0, 0, 0], ["Cl", "24e", 0.2413, 0, 0]], "relaxed_in": "r²SCAN+rVV10", "starting_structure": "a calculated one, made by putting other elements into a structure from the Materials Project or the Crystallography Open Database and relaxing it with the learned potential PET-OMat"}, "values": {"band_gap_eV": 2.62, "gap_type": "indirect", "valence_top_at": "W", "conduction_bottom_at": "L", "least_direct_gap_eV": 2.94, "least_direct_gap_at": "L", "band_gap_with_spin_orbit_eV": 2.62}, "ground_state": {"method": "r²SCAN+rVV10", "program": "dft", "energy_above_hull_meV_per_atom": 0, "band_gap_eV": 2.07, "magnetic_order": "none"}, "notes_on_the_results": {"notes": ["Spin–orbit coupling doesn't change the gap in r²SCAN on this structure, and so is taken not to change HSE06's.", "The remaining notes are on the crystal's structure and ground state.", "The crystal's relaxation began in space group C2/m with 9 atoms in the primitive cell, and ended within 0.03 Å of the higher symmetry of space group Fm-3m."]}, "run_times": {"this_property": ["HSE06 single point with band energies (9 atoms, 48 k-points, bands at 4 k-points): 7 s on 16 vCPUs (AMD EPYC).", "r²SCAN single point, 2 runs (9 atoms): 11 s (48 k-points) and 23 s (192 k-points) on 4 vCPUs (Intel Xeon).", "r²SCAN single point with band energies, 2 runs (9 atoms, 48 k-points): 18 s (bands at 47 k-points) and 22 s (bands at 70 k-points) on 4 vCPUs (Intel Xeon).", "r²SCAN+SOC single point with band energies (9 atoms, 48 k-points, with a search for the band edges over many further k-points): 12 s on 16 vCPUs (Intel Xeon).", "Together these used 10 vCPU-minutes.", "Of these, the runs added for a study of the band edges with spin–orbit coupling (methods run: r²SCAN, r²SCAN+SOC) used 8.1 vCPU-minutes.", "A calculation may also rest on runs that weren't added for it."]}}